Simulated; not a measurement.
{"material": "amorphous SiO₂/largely crystalline HfO₂ with an oxide layer of 75% Ca and 25% P", "family": "dipole layers between amorphous silica and largely crystalline hafnia", "design": {"dopant": "P", "codopant": "Ca", "share": 75}, "added_cations_1e14_per_cm2": {"Ca": 5.44, "P": 1.81}, "method": "Learned potentials made this structure. NEP89 quenched the two films, and PET-MAD relaxed them, and then, with every mass set to 25 u, melted the middle of the stack at 5000 K, held it at 3200 K for 4.5 ps, cooled it to 1400 K in 9 ps and then to 100 K, and relaxed it. r²SCAN at 500 eV (PAW, Γ point, dipole correction) then relaxed it for up to 12 steps, towards 0.12 eV/Å. Atoms tagged 0 stayed where the potentials put them, and those tagged 2 moved as one body. The undoped stacks' and crystalline oxides' values were calculated beforehand in the DFT code, with the same PAW files. A threshold shift is the vacuum step of a blank, which is the same stack with a layer of HfO₂, less this stack's. In trials with P alone, no chain of bonds joined the silica to the hafnia in 3 of 16 cells. The shift of such a cell is that of two separate faces with the oxide between them, and not of a bonded gate stack.", "check_against_measurements": "This method missed its check: for six elements, differences between mean shifts were 0.32 V off, where 0.25 was allowed and predicting no change gives 0.44. That supports a large change's direction, and not its size. The other quantities are unchecked. No measured shift was compared for Ca. No measured shift was compared for P.", "limits": "There is no silicon channel, gate metal or fixed charge, and the layer was put at the interface by hand. The potentials have no explicit long-range electrostatics. PET-MAD's energies favour large dipoles more than r²SCAN's do, so it probably exaggerates differences between layers. The slab's free faces can set its gap. The melt's height is fixed by an assumed volume for each oxide, which the added thickness mostly repeats.", "note": "This is one small glass. Its step scatters from glass to glass by 0.6 to 1.2 V, depending on the layer, so only the mean of many is a prediction. A state's shares are as the DFT code divides it among the atoms, and another division would give other shares.", "zero_of_the_shifts": "The blank only adds HfO₂ to HfO₂, which should shift nothing, yet its vacuum step lies 0.26 ± 0.05 V from that of the stack with no layer, for an unknown cause. So the zero of these shifts is unsure by about that much, and those from the blank were mostly more negative than the measured ones.", "threshold_shift_of_all_cells_V": {"mean": -0.69, "standard_error": 0.088, "cells": 128, "mean_from_the_stack_with_no_layer": -0.425}, "r2SCAN": {"vacuum_step_hafnia_less_silica_eV": -0.825, "slab_gap_eV": 4.463, "highest_filled_state_shares": {"O": 0.95, "Si": 0.0, "Hf": 0.05, "Ca": 0.0, "P": 0.0}, "lowest_empty_state_shares": {"O": 0.46, "Si": 0.01, "Hf": 0.5, "Ca": 0.03, "P": 0.0}, "threshold_shift_V": -0.126, "largest_force_left_eV_per_angstrom": 0.071, "dopants": {"Ca": {"effective_coordination_number": 4.56, "oxygen_bond_angstrom": 2.316, "share_of_its_oxygens_on_Si": 0.55, "share_of_its_oxygens_on_Hf": 0.55}, "P": {"effective_coordination_number": 3.97, "oxygen_bond_angstrom": 1.54, "share_of_its_oxygens_on_Si": 0.0, "share_of_its_oxygens_on_Hf": 0.75}}, "Si_O_Si_bridges": 44, "oxygens_on_one_Si": 8, "O_O_bonds": 0}, "structure_from_the_learned_potentials": {"cell_angstrom": [10.5, 10.5, 29.0], "elements": "O O O O Si O O Si O O O Si O O Si O O Si O O O O O O O O O O Si O Si O Si O O Si O Si O O O O Si O Si O O Si O O Si Si Si O O Si O O O O O Si Si O Si Si O Si Si Si O O O O O O O O O O Hf Hf Hf Hf Hf O Hf O O Hf Hf O O O O O O O O Hf O O O Hf Hf O Hf O O Hf Hf O Hf O O Hf O O O O O O Hf O O Hf Hf Hf O O Hf Hf Hf O Hf O O O O O O O O O Ca O O O P O O Ca Ca Ca O O Ca O O O O Ca P", "tags": "0100001010110000100011001011011001110111011010101010100011111110001101102121212122212111221212222211221212211112222121111221121121112222111112211111111111111111111", "positions_angstrom": [[1.927, 1.31, 7.707], [7.639, 0.108, 14.111], [3.949, 4.829, 5.936], [0.362, 1.265, 5.586], [1.901, 1.433, 6.074], [4.692, 8.739, 5.452], [5.64, 9.099, 13.564], [2.369, 4.428, 6.066], [6.311, 7.055, 12.167], [0.579, 6.617, 7.51], [0.681, 6.18, 11.869], [5.032, 7.725, 12.934], [9.398, 4.539, 7.287], [5.057, 4.369, 8.136], [8.849, 8.543, 6.131], [2.846, 0.21, 5.56], [10.306, 9.431, 12.167], [0.757, 1.27, 8.823], [10.086, 7.746, 5.41], [2.122, 8.178, 5.931], [9.498, 1.28, 11.288], [8.536, 5.982, 12.096], [7.41, 8.107, 5.499], [7.438, 3.297, 8.512], [5.444, 2.567, 10.142], [5.612, 6.641, 6.745], [4.741, 7.862, 9.522], [2.183, 7.315, 9.967], [5.364, 5.053, 6.706], [9.809, 3.817, 11.683], [2.766, 1.935, 12.885], [6.166, 9.104, 7.57], [8.04, 3.655, 7.035], [1.189, 2.207, 12.462], [0.277, 5.271, 9.607], [8.772, 8.23, 9.311], [9.86, 1.13, 8.019], [9.933, 10.24, 10.866], [3.57, 1.326, 11.595], [0.77, 2.573, 9.809], [2.357, 2.89, 5.512], [8.642, 9.697, 9.976], [7.25, 6.239, 11.095], [6.804, 4.389, 6.224], [0.071, 2.473, 11.281], [1.598, 4.3, 7.521], [3.795, 8.098, 11.969], [5.981, 8.136, 6.262], [6.027, 0.822, 12.102], [1.528, 5.65, 5.311], [5.029, 1.16, 10.846], [9.491, 1.085, 6.432], [6.098, 3.808, 9.319], [8.904, 10.156, 5.98], [3.611, 9.394, 7.758], [0.962, 7.053, 5.992], [3.342, 3.345, 13.42], [10.167, 7.75, 9.932], [7.631, 7.214, 9.86], [0.732, 10.493, 9.84], [6.605, 4.914, 10.429], [6.121, 0.179, 13.6], [3.691, 7.158, 10.564], [8.875, 8.168, 7.706], [4.966, 9.235, 8.649], [0.256, 5.11, 8.025], [3.881, 5.698, 11.136], [9.94, 5.224, 12.461], [3.306, 9.262, 6.158], [0.757, 6.672, 10.303], [5.09, 10.481, 9.712], [8.444, 2.309, 6.212], [2.654, 6.666, 23.627], [2.081, 0.418, 17.367], [2.649, 1.416, 23.63], [2.824, 0.316, 19.955], [6.151, 9.106, 23.686], [0.892, 2.58, 18.932], [4.398, 1.456, 21.676], [4.673, 6.76, 14.196], [9.652, 5.294, 22.156], [4.402, 2.709, 23.26], [0.903, 7.958, 23.257], [10.429, 4.224, 18.465], [7.9, 7.958, 23.257], [2.022, 6.699, 14.944], [1.132, 7.105, 19.526], [9.583, 0.405, 20.038], [7.901, 1.458, 21.675], [0.902, 2.708, 23.258], [3.536, 6.987, 15.991], [2.652, 9.106, 23.689], [9.582, 8.844, 15.372], [0.903, 4.18, 21.869], [0.898, 1.457, 21.674], [2.652, 3.857, 23.687], [9.65, 6.662, 23.628], [7.899, 6.708, 21.673], [2.549, 0.869, 14.148], [3.559, 0.547, 15.972], [6.15, 6.665, 23.627], [9.652, 3.854, 23.681], [2.773, 7.139, 17.89], [2.654, 0.044, 22.161], [0.918, 0.706, 19.31], [6.151, 1.416, 23.63], [6.151, 5.295, 22.156], [4.673, 0.33, 17.84], [7.814, 8.148, 19.003], [7.858, 6.313, 19.504], [3.053, 9.239, 18.369], [7.901, 9.431, 21.87], [6.152, 0.045, 22.16], [9.652, 9.102, 23.681], [6.152, 3.856, 23.684], [7.903, 1.676, 19.554], [4.399, 6.706, 21.67], [6.948, 9.1, 16.316], [0.303, 6.217, 17.945], [6.181, 2.715, 19.561], [6.02, 5.729, 20.015], [4.401, 4.179, 21.87], [4.401, 7.957, 23.258], [0.989, 9.041, 18.813], [8.829, 3.296, 19.092], [7.902, 2.709, 23.258], [6.538, 9.449, 18.203], [8.57, 10.487, 15.904], [4.402, 9.429, 21.871], [2.517, 5.533, 19.996], [4.628, 1.612, 19.518], [4.18, 6.63, 19.605], [9.653, 0.044, 22.158], [0.905, 9.431, 21.871], [2.652, 5.294, 22.157], [7.901, 4.181, 21.868], [6.177, 0.166, 19.985], [4.047, 4.979, 16.674], [7.899, 0.584, 17.796], [4.98, 8.184, 18.518], [9.749, 5.617, 20.045], [9.652, 1.412, 23.63], [0.9, 6.705, 21.673], [3.634, 3.24, 18.547], [0.465, 3.085, 15.096], [10.043, 1.14, 15.342], [7.647, 5.416, 17.709], [10.423, 4.986, 13.955], [8.049, 4.849, 16.332], [1.725, 4.021, 16.949], [7.116, 3.8, 15.796], [2.661, 5.512, 13.003], [0.58, 10.047, 14.05], [7.635, 7.966, 14.451], [2.914, 8.123, 20.133], [9.5, 4.235, 16.549], [5.237, 3.363, 14.741], [5.224, 1.012, 14.671], [3.64, 2.62, 16.171], [8.207, 6.048, 15.392], [3.53, 9.019, 16.148], [10.452, 6.658, 15.795], [3.217, 3.741, 17.168]]}, "structure_after_r2SCAN": {"cell_angstrom": [10.5, 10.5, 29.0], "elements": "O O O O Si O O Si O O O Si O O Si O O Si O O O O O O O O O O Si O Si O Si O O Si O Si O O O O Si O Si O O Si O O Si Si Si O O Si O O O O O Si Si O Si Si O Si Si Si O O O O O O O O O O Hf Hf Hf Hf Hf O Hf O O Hf Hf O O O O O O O O Hf O O O Hf Hf O Hf O O Hf Hf O Hf O O Hf O O O O O O Hf O O Hf Hf Hf O O Hf Hf Hf O Hf O O O O O O O O O Ca O O O P O O Ca Ca Ca O O Ca O O O O Ca P", "tags": "0100001010110000100011001011011001110111011010101010100011111110001101102121212122212111221212222211221212211112222121111221121121112222111112211111111111111111111", "positions_angstrom": [[1.927, 1.31, 7.707], [7.773, 0.053, 13.871], [3.949, 4.829, 5.936], [0.362, 1.265, 5.586], [1.901, 1.433, 6.074], [4.692, 8.739, 5.452], [5.685, 9.122, 13.39], [2.369, 4.428, 6.066], [6.38, 7.082, 12.046], [0.579, 6.617, 7.51], [0.73, 6.216, 11.797], [5.099, 7.721, 12.829], [9.398, 4.539, 7.287], [5.057, 4.369, 8.136], [8.849, 8.543, 6.131], [2.846, 0.21, 5.56], [10.392, 9.406, 12.168], [0.757, 1.27, 8.823], [10.086, 7.746, 5.41], [2.122, 8.178, 5.931], [9.554, 1.275, 11.314], [8.604, 6.007, 12.08], [7.41, 8.107, 5.499], [7.438, 3.297, 8.512], [5.428, 2.588, 10.088], [5.612, 6.641, 6.745], [4.795, 7.852, 9.496], [2.244, 7.279, 9.86], [5.364, 5.053, 6.706], [9.772, 3.834, 11.588], [2.833, 1.968, 12.73], [6.166, 9.104, 7.57], [8.04, 3.655, 7.035], [1.262, 2.347, 12.372], [0.267, 5.294, 9.596], [8.826, 8.247, 9.306], [9.86, 1.13, 8.019], [9.982, 10.236, 10.895], [3.568, 1.284, 11.447], [0.76, 2.594, 9.765], [2.357, 2.89, 5.512], [8.671, 9.686, 10.022], [7.331, 6.221, 11.043], [6.804, 4.389, 6.224], [0.082, 2.5, 11.243], [1.598, 4.3, 7.521], [3.803, 8.005, 11.91], [5.981, 8.136, 6.262], [6.084, 0.857, 11.976], [1.528, 5.65, 5.311], [5.05, 1.172, 10.763], [9.491, 1.085, 6.432], [6.106, 3.822, 9.307], [8.904, 10.156, 5.98], [3.611, 9.394, 7.758], [0.962, 7.053, 5.992], [3.503, 3.345, 13.216], [10.255, 7.814, 9.88], [7.735, 7.16, 9.801], [0.757, 10.503, 9.843], [6.659, 4.889, 10.433], [6.238, 0.173, 13.444], [3.735, 7.102, 10.485], [8.875, 8.168, 7.706], [4.966, 9.235, 8.649], [0.256, 5.11, 8.025], [3.93, 5.629, 11.0], [10.018, 5.219, 12.377], [3.306, 9.262, 6.158], [0.805, 6.7, 10.235], [5.121, 10.493, 9.654], [8.444, 2.309, 6.212], [2.811, 6.654, 23.316], [2.21, 0.487, 17.134], [2.806, 1.404, 23.319], [2.986, 0.311, 19.673], [6.308, 9.094, 23.375], [1.077, 2.621, 18.701], [4.556, 1.444, 21.365], [4.832, 6.724, 14.077], [9.809, 5.282, 21.845], [4.559, 2.697, 22.949], [1.06, 7.946, 22.947], [10.571, 4.219, 18.208], [8.057, 7.946, 22.946], [2.129, 6.85, 14.687], [1.274, 7.124, 19.234], [9.735, 0.404, 19.726], [8.058, 1.446, 21.364], [1.059, 2.696, 22.948], [3.634, 7.047, 15.78], [2.809, 9.094, 23.378], [9.704, 8.711, 15.158], [1.06, 4.168, 21.559], [1.055, 1.445, 21.363], [2.809, 3.845, 23.376], [9.807, 6.65, 23.317], [8.056, 6.696, 21.362], [2.632, 0.91, 13.981], [3.708, 0.602, 15.768], [6.307, 6.653, 23.317], [9.809, 3.842, 23.37], [2.826, 7.166, 17.628], [2.811, 0.032, 21.85], [1.078, 0.744, 19.044], [6.308, 1.404, 23.319], [6.308, 5.283, 21.846], [4.822, 0.322, 17.563], [7.928, 8.13, 18.718], [7.998, 6.296, 19.205], [3.17, 9.258, 18.106], [8.058, 9.419, 21.559], [6.309, 0.033, 21.849], [9.809, 9.09, 23.37], [6.309, 3.844, 23.374], [8.05, 1.633, 19.24], [4.556, 6.694, 21.36], [7.08, 9.023, 16.022], [0.414, 6.22, 17.682], [6.339, 2.693, 19.247], [6.165, 5.725, 19.703], [4.558, 4.167, 21.56], [4.558, 7.945, 22.947], [1.13, 9.064, 18.535], [8.978, 3.245, 18.762], [8.059, 2.697, 22.948], [6.66, 9.412, 17.893], [8.732, 10.388, 15.642], [4.559, 9.417, 21.56], [2.667, 5.53, 19.678], [4.783, 1.615, 19.24], [4.322, 6.622, 19.296], [9.81, 0.032, 21.847], [1.062, 9.419, 21.56], [2.809, 5.282, 21.847], [8.058, 4.169, 21.558], [6.322, 0.139, 19.679], [4.179, 5.044, 16.52], [8.023, 0.53, 17.486], [5.08, 8.135, 18.116], [9.879, 5.581, 19.752], [9.809, 1.4, 23.32], [1.058, 6.693, 21.362], [3.766, 3.235, 18.3], [0.629, 2.934, 14.909], [10.272, 0.959, 15.138], [7.818, 5.407, 17.405], [10.641, 4.903, 13.803], [8.207, 4.782, 16.054], [1.868, 4.045, 16.685], [7.276, 3.71, 15.564], [2.701, 5.465, 12.879], [0.904, 9.747, 14.032], [7.792, 7.897, 14.157], [3.079, 8.125, 19.849], [9.658, 4.185, 16.278], [5.402, 3.391, 14.495], [5.385, 1.03, 14.521], [3.795, 2.686, 15.917], [8.343, 5.94, 15.062], [3.583, 9.071, 15.871], [10.577, 6.567, 15.552], [3.358, 3.779, 16.938]]}, "run_times": ["melt and quench of 2 cells with the learned potential PET-MAD, 64 runs (163 atoms): 2,156 to 5,299 s each on 4 vCPUs (AMD EPYC, Intel Xeon).", "r²SCAN relaxation, 128 runs (163 atoms): 114 to 1,486 s each on 16 vCPUs (AMD EPYC, Intel Xeon).", "HSE06 single point, 4 runs (163 atoms): 415 to 686 s each on 16 vCPUs (AMD EPYC, Intel Xeon)."]}